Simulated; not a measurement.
{"title": "A matched pair for the selective deposition of Ru: RuO₄, with SiMe₃(NMe₂) as the inhibitor, on TiN(100) and on SiO₂", "precursor": "RuO₄ [ruthenium tetroxide]", "inhibitor": "SiMe₃(NMe₂) [(dimethylamino)trimethylsilane]", "co-reactant": "H₂ [hydrogen]", "series": ["Selective deposition: each precursor, after SiMe₃(NMe₂) [(dimethylamino)trimethylsilane], on two surfaces. The first is bare TiN(100), and the second is amorphous SiO₂ with 4.1 OH per nm²", "Selective deposition: RuO₄ [ruthenium tetroxide], after each inhibitor, on two surfaces. The first is bare TiN(100), and the second is amorphous SiO₂ with 4.1 OH per nm²"], "method": "Plane-wave PAW DFT, on periodic slabs. Learned potentials quenched any glass and proposed the poses and paths, and r²SCAN+rVV10 refined the lowest, so it gives the structures, bond lengths and charges. The other functionals' energies are single points on those structures, with hybrids only where the slab has a gap. A lower pose or path may exist, and only a few sorts of first reaction were searched. On a layer those were up to three sorts at what is left of the surface, and one attack on the inhibitor.", "known_errors": "Such calculations failed our test of whether they predict a measured selectivity. A kinetic rule, which we fixed beforehand, turned their energies into a call of growth on one surface, on the other, or with no selectivity. It was right for 22 of 50 published cases (44%), where always saying “no selectivity” is right for 25. Of the 25 selective cases it got 6 and had 3 backwards, and it called 9 of the other 25 selective. Where all the functionals agreed it was right for 19 of 38. On 24 further cases it got 11, as does that same guess. This tests the slabs, the energies and that rule together, and says nothing of any one energy's accuracy. The simpler comparisons of rates that are given here weren't tested themselves, and neither they nor the methods' agreement should be read as a forecast of whether or where a film grows. Each surface is one small, ideal patch, which is taken to stay as it is. A rate is that of the most reactive site that was found, however scarce, so a face with few such sites can seem as reactive as one with many. Steps, grain boundaries, dirt, later reactions, the precursor's decomposition in the gas and the growth of nuclei are left out, so a ratio of first steps' rates isn't a film's selectivity. This method's transition states missed our check against measurements: r²SCAN+rVV10 put 18 of 19, mostly of small molecules on silicon and metals, lower against the gas than experiments do, and was off by 0.38 eV on average (76% of their mean size, or 3.7 decades in a rate at 250 °C), and rev-vdW-DF2 by 0.30 eV (59%). A second check judged r²SCAN+rVV10's mean errors by pass marks that we fixed beforehand. Its measurements are mostly of small molecules, and its desorptions mostly of weakly bound ones, near 200 K. The 55 free-energy barriers to desorption from metals were 22% off, mostly too high, which passes, but is no better than guessing one value for all (rev-vdW-DF2 was 30% off, mostly too low, and misses). Without Au and Ag r²SCAN+rVV10's error is 32%, which would miss. The 31 on bare oxides and graphite were 18% off, which passes (rev-vdW-DF2 was 29% off, and misses). The 20 prefactors of desorption were 1.5 decades off, mostly too high, which only just passes, but is no better than guessing one value for all. The 16 free-energy barriers to a first reaction on metals were 26% off, mostly too low, which misses (rev-vdW-DF2 was 26% off, mostly too low, and misses). The 14 free-energy barriers to a layer's decomposition on metals were 51% off, mostly too high, which misses, and is no better than guessing one value for all (rev-vdW-DF2 was 50% off, and misses). The worst was four times too high, in a perfect layer that left its fragments no free site, and 3 more layers gave no value. The 10 chances that a precursor reacts at a collision were 4.2 decades off, too high in 8, which misses, and is no better than guessing one value for all (rev-vdW-DF2 was 4.0 decades off, too high in 8, and misses). About half of those references are our estimates from the dose that saturates a face, whereas the calculation is for its best site. The 12 chances that H₂ or CH₄ reacts at a collision with a metal were 1.6 decades off, too high in 12, which passes (rev-vdW-DF2 was 1.0 decades off, too high in 10, and passes). The 43 full layers' densities were 27% off, which misses. On metals the outcome was right for 42 of 43 molecules that react on heating, and 18 of 27 that leave whole, which misses. Another 5 of its slowest cases hadn't ended. No rate was checked for a precursor of Mo, Ru or Hf, on a native oxide, or for any precursor on a layer. The SiO₂ slab isn't in its lowest form. The values here count from the slab as it was prepared, unless they say otherwise.", "definitions": "Energies are electronic ones, in eV, with no zero-point term. A binding energy, a top and a reaction energy count from the surface and the molecule apart, and are negative where they lie lower. A reaction's top is its highest saddle, or what stands in for one, and its products may lie higher still. Its barrier is that top above the whole molecule's bound state, as it's given. No barrier was searched between that state and the gas or a path's start, so the desorption barrier is taken as the binding's size. A reaction's values are those of the site where its path was followed, and its product may lie lower at another. A table of the fastest reaction's rates takes each method's own fastest at each temperature. But on a layer each reaction's way in from the gas was followed too, and gives the top where it's the harder step. A layer's loss counts from the intact layer, with any co-reactant apart. It's that of one of the better-held molecules, so a weaker one may go sooner, and the last ones later. A method that has no value for it is given r²SCAN+rVV10's in the fates. Those and the uptakes are a freshly dosed layer's, before any co-reactant. A star marks what is bound to the surface, and ·H a molecule or ligand that has taken up a hydrogen.", "rates": {"about": "Rates are by transition-state theory, from each named method's energies on r²SCAN+rVV10's structures, with a value for each temperature. The spread is the range of the methods' logarithms. rev-vdW-DF2 and optB88-vdW are close kin, so their agreement shows little. Gases are ideal, with their translation, rigid rotation, symmetry number and spin. Calculated vibrations are r²SCAN+rVV10's harmonic ones, of the whole molecule and of the surface's light atoms that it engages. A small imaginary one counts as real, and any under 50 cm⁻¹ is raised to that. Vibrations from the clean face are r²SCAN+rVV10's harmonic ones for the same sort of state without the inhibitor, so they leave out any entropy that crowding takes. Estimated vibrations come from a rule of ours, which turns a gas's rigid motions into soft vibrations and is fitted to calculated ones, so their prefactors are only typical ones. On 919 calculated states, most of them outside that fit, it misses the free energy's thermal part by 12% on average (about 13-fold in a rate at 280 °C), and by far more with bulky ligands, so it's shifted to match a like calculated state where there is one. Every site is taken to cover 0.2 nm², to match the calculated one, to ignore its neighbours and to trap each molecule that strikes it while it's empty. Desorption follows from that by detailed balance. “At once” marks a constant over kT/h, about 10¹³ s⁻¹, where this theory fails and no spread is given. A reaction's rate is how fast an unreacted site is converted for good, if that were its only reaction. A product can fall back until its by-product leaves, or until a further step uses it up, which is assumed to take a second. Only the time that a site spends unreacted is counted, so a rate can exceed that step's. A layer's group that leaves as a molecule counts as lost only once it's in the gas. An H atom that splits off an arriving molecule on a metal is assumed not to return. The rate includes the wait for a molecule, so it can't exceed the collisions, and methods that all reach that limit may still differ on the barrier. Tunnelling, other conformers and a weakly bound molecule's free gliding are left out, so the spread isn't the whole error. These are single steps on an ideal face, and not rates of growth.", "celsius": [150, 250, 350], "pressures_Pa": {"precursor": 10, "inhibitor": 100, "co-reactant": 100}}, "surfaces": {"TiN(100)": {"is": "bare TiN(100)", "work_function_eV": {"r²SCAN+rVV10": 2.79}}, "SiO₂": {"is": "amorphous SiO₂ with 4.1 OH per nm²", "note": "This is one patch of 1.5 nm² of one glass, whose sites differ from each other and from other patches'. It has strained small rings, and hollows about 5 Å deep.", "slab's_band_edges_from_the_vacuum_eV": {"r²SCAN+rVV10": {"highest_filled": -8.15, "lowest_empty": -1.93}, "HSE06-D3(BJ)": {"highest_filled": -9.09, "lowest_empty": -1.75}}}}, "precursor_on_the_clean_surfaces": {"TiN(100)": {"cell": "1.16 nm², 104 atoms before the gas, 3×3 k-points and 540 eV", "doubts": ["Some of these results are doubtful; see the notes after them."], "whole_molecule": {"held_by": "4 bonds between its O and the face's Ti and 1 bond between its Ru and the face's N", "shortest_distances_Å": {"its O to the face's Ti": 1.73, "its Ru to the face's N": 1.98}, "its_most_stretched_bond": "Ru–O, by 22%", "bader_charge_of_the_bound_molecule_e": -2.63, "binding_energy_eV": {"r²SCAN+rVV10": -8.75, "rev-vdW-DF2": -7.29, "optB88-vdW": -7.72, "spread": "1.46 eV (17%)"}, "vibrations": "calculated", "desorption": {"log10_prefactor_per_second_at_250_C": 17.5, "log10_rate_constant_per_second": {"r²SCAN+rVV10": [-85.8, -66.1, -52.7], "rev-vdW-DF2": [-68.4, -51.9, -40.8], "optB88-vdW": [-73.5, -56.1, -44.3], "spread": [17.4, 14.2, 11.9]}}}, "fastest_reaction_by_r²SCAN+rVV10_at_250_C": {"equation": "RuO₄ → RuO₂* + O* + O*, in which further bonds part too", "doubts": ["Some of these results are doubtful; see the notes after them."], "sort": "scission of its Ru–O bond", "lengths_at_its_top_Å": {"Ru–O, parting": 2.93}, "bader_charge_of_the_gas's_atoms_at_its_end_e": -3.13, "barrier_eV": {"r²SCAN+rVV10": 1.77, "rev-vdW-DF2": 1.67, "optB88-vdW": 1.65, "spread": "0.12 eV (7%)"}, "top_eV": {"r²SCAN+rVV10": -6.99, "rev-vdW-DF2": -5.62, "optB88-vdW": -6.07, "spread": "1.37 eV (20%)"}, "reaction_energy_eV": {"r²SCAN+rVV10": -7.85, "rev-vdW-DF2": -6.43, "optB88-vdW": -6.95, "spread": "1.42 eV (18%)"}, "vibrations": "calculated", "log10_prefactor_per_second_at_250_C": 12.9, "notes_on_the_results": {"doubts": ["By r²SCAN+rVV10 at 250 °C its product mostly falls back, so its rate rests on the assumed further step, and would be higher if that is quicker.", "One of its bonds parts where no saddle was located, so its saddle is that of another stage.", "Bonds other than its own changed too, and the energies include that."]}}, "log10_rate_of_the_fastest_reaction_per_site_per_second": {"r²SCAN+rVV10": [-10.1, -8.1, -6.7], "rev-vdW-DF2": [-9.6, -7.7, -6.3], "optB88-vdW": [-8.6, -6.8, -5.6], "spread": [1.5, 1.3, 1.1]}, "notes_on_the_results": {"doubts": ["The bound molecule has a bond far longer than in the gas (Ru–O, by 22%), so it's only loosely called whole."]}}, "SiO₂": {"cell": "1.45 nm², 101 atoms before the gas, 1×1 k-points and 540 eV", "whole_molecule": {"held_by": "no bond or hydrogen bond, going by distances", "shortest_distances_Å": {"its Ru to the face's O": 3.24}, "bader_charge_of_the_bound_molecule_e": -0.02, "binding_energy_eV": {"r²SCAN+rVV10": -0.64, "rev-vdW-DF2": -0.49, "optB88-vdW": -0.7, "HSE06-D3(BJ)": -0.7, "ωB97M-V": -0.62, "spread": "0.21 eV (33%)"}, "vibrations": "calculated", "desorption": {"log10_prefactor_per_second_at_250_C": 15.2, "log10_rate_constant_per_second": {"r²SCAN+rVV10": [8.9, 10.1, 10.9], "rev-vdW-DF2": [10.6, 11.5, 12.1], "optB88-vdW": [8.2, 9.5, 10.4], "HSE06-D3(BJ)": [8.2, 9.6, 10.5], "ωB97M-V": [9.1, 10.3, 11.1], "spread": [2.4, 2.0, 1.7]}}}, "fastest_reaction_by_r²SCAN+rVV10_at_250_C": {"equation": "O–H* + RuO₄ → O–RuO₃(OH)*", "doubts": ["Some of these results are doubtful; see the notes after them."], "sort": "addition of the face's O–H to its oxo ligand", "lengths_at_its_top_Å": {"O–H, parting": 1.39, "H–O, forming": 1.07, "Ru–O, forming": 2.22}, "bader_charge_of_the_gas's_atoms_at_its_end_e": -0.1, "barrier_eV": {"r²SCAN+rVV10": 1.28, "rev-vdW-DF2": 1.2, "optB88-vdW": 1.24, "HSE06-D3(BJ)": 1.5, "ωB97M-V": 1.59, "spread": "0.39 eV (30%)"}, "top_eV": {"r²SCAN+rVV10": 0.64, "rev-vdW-DF2": 0.71, "optB88-vdW": 0.53, "HSE06-D3(BJ)": 0.81, "ωB97M-V": 0.97, "spread": "0.44 eV (69%)"}, "reaction_energy_eV": {"r²SCAN+rVV10": 0.51, "rev-vdW-DF2": 0.62, "optB88-vdW": 0.41, "HSE06-D3(BJ)": 0.64, "ωB97M-V": 0.67, "spread": "0.26 eV (51%)"}, "vibrations": "calculated", "log10_prefactor_per_second_at_250_C": 11.0, "notes_on_the_results": {"doubts": ["By r²SCAN+rVV10 at 250 °C its product mostly falls back, so its rate rests on the assumed further step, and would be higher if that is quicker."]}}, "log10_rate_of_the_fastest_reaction_per_site_per_second": {"r²SCAN+rVV10": [-19.1, -17.8, -16.9], "rev-vdW-DF2": [-20.4, -18.8, -17.7], "optB88-vdW": [-17.9, -16.8, -16.0], "HSE06-D3(BJ)": [-20.7, -19.1, -17.9], "ωB97M-V": [-21.1, -19.4, -18.2], "spread": [3.2, 2.6, 2.2]}}}, "inhibitor_on_the_clean_surfaces": {"TiN(100)": {"cell": "1.16 nm², 104 atoms before the gas, 3×3 k-points and 510 eV", "whole_molecule": {"held_by": "1 bond between its N and the face's Ti", "shortest_distances_Å": {"its N to the face's Ti": 2.53}, "its_most_stretched_bond": "Si–N, by 3%", "bader_charge_of_the_bound_molecule_e": -0.07, "binding_energy_eV": {"r²SCAN+rVV10": -1.21, "rev-vdW-DF2": -0.98, "optB88-vdW": -1.16, "spread": "0.23 eV (19%)"}, "vibrations": "calculated", "desorption": {"log10_prefactor_per_second_at_250_C": 19.3, "log10_rate_constant_per_second": {"r²SCAN+rVV10": [6.1, 8.7, 10.4], "rev-vdW-DF2": [8.9, 10.9, 12.2], "optB88-vdW": [6.8, 9.2, 10.8], "spread": [2.8, 2.2, 1.8]}}}, "fastest_reaction_by_r²SCAN+rVV10_at_250_C": {"equation": "SiMe₃(NMe₂) → C₅H₁₄NSi* + H*, by C–H scission, on the face's metal atoms", "doubts": ["Some of these results are doubtful; see the notes after them."], "sort": "scission of one of its C–H bonds on the face's metal atoms", "lengths_at_its_top_Å": {"C–H, parting": 1.67}, "bader_charge_of_the_gas's_atoms_at_its_end_e": -1.1, "barrier_eV": {"r²SCAN+rVV10": 1.55, "rev-vdW-DF2": 1.55, "optB88-vdW": 1.56, "spread": "0.01 eV (1%)"}, "top_eV": {"r²SCAN+rVV10": 0.33, "rev-vdW-DF2": 0.57, "optB88-vdW": 0.41, "spread": "0.24 eV (73%)"}, "vibrations": "calculated", "log10_prefactor_per_second_at_250_C": 12.3, "notes_on_the_results": {"doubts": ["By r²SCAN+rVV10 at 250 °C its H could return within a second, so its rate holds only if that H is carried off."]}}, "log10_rate_of_the_fastest_reaction_per_site_per_second": {"r²SCAN+rVV10": [-4.5, -4.0], "rev-vdW-DF2": [-7.8, -6.7, -5.9], "optB88-vdW": [-5.9, -4.6]}, "other_reactions": [{"equation": "SiMe₃(NMe₂) → C₅H₁₄NSi* + H*, by C–H scission, with the H going to the face's N", "r²SCAN+rVV10": {"top_eV": -0.11}, "notes_on_the_results": {"doubts": ["At 250 °C its product mostly falls back."]}}, {"equation": "SiMe₃(NMe₂) → SiMe₃* + NMe₂*", "r²SCAN+rVV10": {"top_eV": 0.04}, "notes_on_the_results": {"doubts": ["At 250 °C its product mostly falls back."]}}]}, "SiO₂": {"cell": "1.45 nm², 101 atoms before the gas, 1×1 k-points and 540 eV", "whole_molecule": {"held_by": "1 hydrogen bond between its N and the face's H", "shortest_distances_Å": {"its N to the face's H": 1.61}, "its_most_stretched_bond": "Si–N, by 3%", "bader_charge_of_the_bound_molecule_e": 0.12, "binding_energy_eV": {"r²SCAN+rVV10": -1.08, "rev-vdW-DF2": -1.06, "optB88-vdW": -1.3, "HSE06-D3(BJ)": -1.18, "ωB97M-V": -1.06, "spread": "0.24 eV (22%)"}, "vibrations": "calculated", "desorption": {"log10_prefactor_per_second_at_250_C": 18.4, "log10_rate_constant_per_second": {"r²SCAN+rVV10": [6.5, 8.8, 10.3], "rev-vdW-DF2": [6.8, 9.0, 10.5], "optB88-vdW": [4.0, 6.7, 8.6], "HSE06-D3(BJ)": [5.4, 7.9, 9.6], "ωB97M-V": [6.9, 9.1, 10.6], "spread": [2.9, 2.4, 2.0]}}}, "fastest_reaction_by_r²SCAN+rVV10_at_250_C": {"equation": "O–H* + SiMe₃(NMe₂) → O–SiMe₃* + HNMe₂", "doubts": ["Some of these results are doubtful; see the notes after them."], "sort": "exchange of its NMe₂ with the face's O–H", "lengths_at_its_top_Å": {"O–H, parting": 2.16, "H–N, forming": 1.02, "Si–O, forming": 1.93}, "barrier_eV": {"r²SCAN+rVV10": 0.45, "rev-vdW-DF2": 0.48, "optB88-vdW": 0.43, "HSE06-D3(BJ)": 0.54, "ωB97M-V": 0.38, "spread": "0.16 eV (36%)"}, "top_eV": {"r²SCAN+rVV10": -0.64, "rev-vdW-DF2": -0.59, "optB88-vdW": -0.87, "HSE06-D3(BJ)": -0.64, "ωB97M-V": -0.68, "spread": "0.28 eV (44%)"}, "reaction_energy_with_the_by_product_in_the_gas_eV": {"r²SCAN+rVV10": -0.99, "rev-vdW-DF2": -0.92, "optB88-vdW": -1.02, "HSE06-D3(BJ)": -1.01, "ωB97M-V": -1.0, "spread": "0.10 eV (10%)"}, "desorption_barrier_of_the_by_product_eV": {"r²SCAN+rVV10": 0.51, "rev-vdW-DF2": 0.47, "optB88-vdW": 0.66, "HSE06-D3(BJ)": 0.54, "ωB97M-V": 0.54, "spread": "0.19 eV (37%)"}, "vibrations": "calculated", "log10_prefactor_per_second_at_250_C": 12.1, "notes_on_the_results": {"doubts": ["An approximate top stands in for its transition state, so its rate is rough.", "Its top is a saddle that a separate search of ours found, and wasn't converged again here."]}}, "log10_rate_of_the_fastest_reaction_per_site_per_second": {"r²SCAN+rVV10": [4.4, 3.3, 2.6], "rev-vdW-DF2": [3.8, 2.8, 2.2], "optB88-vdW": [5.2, 5.1, 4.4], "HSE06-D3(BJ)": [4.1, 3.3, 2.6], "ωB97M-V": [4.8, 3.7, 2.9], "spread": [1.4, 2.3, 2.2]}}}, "inhibitor_layers": {"TiN(100)": {"form": "a layer of SiC₅H₁₄N from SiMe₃(NMe₂), held by C–Ti and N–Ti bonds (SiMe₃(NMe₂) → SiC₅H₁₄N* + ½ H₂)", "doubts": ["Some of these results are doubtful; see the notes after them."], "molecules_in_the_cell": 4, "molecules_per_nm2": 2.2, "height_Å": 5.5, "bonds_to_the_face": {"C–Ti": {"for_each_molecule": 1.0, "mean_Å": 2.22}, "N–Ti": {"for_each_molecule": 1.0, "mean_Å": 2.41}}, "share_of_the_face_hidden_from_above": 0.92, "widest_opening_from_above_Å": 1.5, "widest_opening_with_one_missing_Å": 5.3, "energy_of_adding_the_first_eV": {"r²SCAN+rVV10": -0.99, "rev-vdW-DF2": -0.67, "optB88-vdW": -0.88, "spread": "0.32 eV (32%)"}, "notes_on_the_results": {"doubts": ["By r²SCAN+rVV10 this form wouldn't be taken up in 100 s at 100 Pa and then stay for a second, between 100 and 300 °C, so the layer may not form.", "The program warned of the cell with 1 molecule (density in vacuum).", "The program warned of the cell with 2 molecules (density in vacuum).", "The program warned of the cell with 3 molecules (density in vacuum).", "The program warned of the cell with 4 molecules (density in vacuum).", "The program warned of the cell with 5 molecules (density in vacuum).", "The program warned of the layer with a hole (density in vacuum)."]}}, "SiO₂": {"form": "a layer of SiC₃H₉ from SiMe₃(NMe₂), held by Si–O bonds, in place of some of the face's H (SiMe₃(NMe₂) + H* → SiC₃H₉* + C₂H₇N)", "molecules_in_the_cell": 4, "molecules_per_nm2": 2.8, "height_Å": 3.1, "bonds_to_the_face": {"Si–O": {"for_each_molecule": 1.0, "mean_Å": 1.67}}, "share_of_the_face_hidden_from_above": 0.79, "widest_opening_from_above_Å": 3.2, "widest_opening_with_one_missing_Å": 5.1, "face's_protons_left_in_the_cell": {"O–H": 2}, "energy_of_adding_the_first_eV": {"r²SCAN+rVV10": -1.06, "rev-vdW-DF2": -0.97, "optB88-vdW": -1.11, "HSE06-D3(BJ)": -1.12, "ωB97M-V": -1.06, "spread": "0.15 eV (14%)"}, "loss_by_heat": {"equation": "C₃H₉OSi* + H* → C₃H₁₀OSi", "doubts": ["Some of these results are doubtful; see the notes after them."], "top_eV": {"r²SCAN+rVV10": 1.49, "rev-vdW-DF2": 1.39, "optB88-vdW": 1.46, "HSE06-D3(BJ)": 1.59, "ωB97M-V": 1.52, "spread": "0.20 eV (13%)"}, "reaction_energy_with_the_by_product_in_the_gas_eV": {"r²SCAN+rVV10": 2.16, "rev-vdW-DF2": 1.95, "optB88-vdW": 2.21, "HSE06-D3(BJ)": 2.31, "ωB97M-V": 2.17, "spread": "0.36 eV (17%)"}, "vibrations": "calculated and estimated", "log10_rate_per_molecule_per_second": {"r²SCAN+rVV10": [-5.6, -1.4, 1.1], "rev-vdW-DF2": [-3.7, -0.4, 1.9], "optB88-vdW": [-6.0, -1.5, 1.2], "HSE06-D3(BJ)": [-7.2, -2.5, 0.2], "ωB97M-V": [-5.7, -1.7, 0.8], "spread": [3.5, 2.1, 1.7]}, "notes_on_the_results": {"doubts": ["Its top has no imaginary vibration among the atoms that were moved, so it's very flat, or needs more of the face to move.", "A path with a saddle 0.28 eV lower was passed over, for its poorer product or its other stages.", "The step C₃H₉OSi* + H* → C₃H₁₀OSi uses up a cell's 2 remaining acidic H, so by itself it can take at most 2 of its 4 molecules, and only thins the layer.", "The layer is crowded, in that its weakest molecule gains 0.4 eV less than a lone one in r²SCAN+rVV10. Any one molecule's loss can relieve that, so a fast loss may only thin the layer."]}}, "loss_by_H₂": {"equation": "C₃H₉Si* + H₂ → C₃H₁₀Si + H*", "doubts": ["Some of these results are doubtful; see the notes after them."], "top_eV": {"r²SCAN+rVV10": 2.46, "rev-vdW-DF2": 2.38, "optB88-vdW": 2.44, "HSE06-D3(BJ)": 2.45, "ωB97M-V": 2.59, "spread": "0.21 eV (9%)"}, "reaction_energy_with_the_by_product_in_the_gas_eV": {"rev-vdW-DF2": 1.13, "optB88-vdW": 1.4, "HSE06-D3(BJ)": 1.21, "ωB97M-V": 1.29}, "vibrations": "calculated", "log10_rate_per_molecule_per_second": {"rev-vdW-DF2": [-24.9, -19.4, -15.7], "optB88-vdW": [-25.6, -20.0, -16.1], "HSE06-D3(BJ)": [-25.7, -16.2], "ωB97M-V": [-27.4, -21.4, -17.4]}, "notes_on_the_results": {"doubts": ["The layer is crowded, in that its weakest molecule gains 0.4 eV less than a lone one in r²SCAN+rVV10. Any one molecule's loss can relieve that, so a fast loss may only thin the layer."]}}}}, "precursor_on_a_full_layer": {"TiN(100)": "It wasn't calculated, since this layer isn't shown to stay at any of these temperatures, by any of the methods.", "SiO₂": {"note": "These take the layer as given, though r²SCAN+rVV10 doesn't show it to stay at 350 °C.", "cell": "1.45 nm², with 149 atoms in the slab and its layer, 1×1 k-points and a cutoff of 540 eV", "whole_molecule": {"held_by": "hydrogen bonding of its O to the face's H", "shortest_distances_Å": {"its O to the face's H": 2.06}, "height_of_its_Ru_above_the_undisturbed_layer's_highest_heavy_atom_Å": -1.6, "bader_charge_of_the_bound_molecule_e": -0.07, "binding_energy_eV": {"r²SCAN+rVV10": -0.45, "rev-vdW-DF2": -0.19, "optB88-vdW": -0.43, "HSE06-D3(BJ)": -0.4, "spread": "0.26 eV (58%)"}, "vibrations": "estimated", "desorption": {"log10_prefactor_per_second_at_250_C": 15.4, "log10_rate_constant_per_second": {"r²SCAN+rVV10": [11.4, 12.1, 12.7], "rev-vdW-DF2": ["at once", "at once", "at once"], "optB88-vdW": [11.6, 12.3, 12.8], "HSE06-D3(BJ)": [11.9, 12.6, 13.0]}}}, "fastest_reaction_by_r²SCAN+rVV10_at_250_C": {"equation": "[C₃H₈Si]H* + RuO₄ → [C₃H₈Si]ORuO₂(OH)*, where the inhibitor's group is in square brackets", "doubts": ["Some of these results are doubtful; see the notes after them."], "sort": "an attack at a C–H bond of the inhibitor's, whose carbon is bonded to Si", "lengths_at_its_top_Å": {"C–H, parting": 1.44, "H–O, forming": 1.15, "C–O, forming": 2.15}, "barrier_eV": {"r²SCAN+rVV10": 1.29, "rev-vdW-DF2": 1.06, "optB88-vdW": 1.22, "HSE06-D3(BJ)": 1.13, "spread": "0.23 eV (18%)"}, "top_eV": {"r²SCAN+rVV10": 0.84, "rev-vdW-DF2": 0.87, "optB88-vdW": 0.79, "HSE06-D3(BJ)": 0.73, "spread": "0.14 eV (17%)"}, "vibrations": "calculated and estimated", "log10_prefactor_per_second_at_250_C": 12.0, "notes_on_the_results": {"doubts": ["Its saddle wasn't followed down to the reactants and the products."]}}, "log10_rate_of_the_fastest_reaction_per_site_per_second": {"r²SCAN+rVV10": [-9.1, -7.3, -6.6], "rev-vdW-DF2": [-9.5, -8.5, -9.1], "optB88-vdW": [-8.5, -7.3, -7.9], "HSE06-D3(BJ)": [-7.8, -6.2, -5.1], "spread": [1.7, 2.3, 4.0]}, "other_reactions": [{"equation": "O–H* + RuO₄ → O–RuO₃(OH)*", "r²SCAN+rVV10": {"top_eV": 1.41}, "notes_on_the_results": {"doubts": ["At 250 °C its product mostly falls back."]}}]}}, "precursor_on_a_layer_with_one_molecule_missing": {"TiN(100)": "It wasn't calculated, since this layer isn't shown to stay at any of these temperatures, by any of the methods.", "SiO₂": {"note": "These take the layer as given, though r²SCAN+rVV10 doesn't show it to stay at 350 °C.", "cell": "1.45 nm², with 137 atoms in the slab and its layer, 1×1 k-points and a cutoff of 540 eV", "whole_molecule": {"held_by": "no bond or hydrogen bond, going by distances", "shortest_distances_Å": {"its O to an inhibitor's H": 2.54}, "height_of_its_Ru_above_the_undisturbed_layer's_highest_heavy_atom_Å": -0.6, "bader_charge_of_the_bound_molecule_e": -0.04, "binding_energy_eV": {"r²SCAN+rVV10": -0.49, "rev-vdW-DF2": -0.37, "optB88-vdW": -0.57, "HSE06-D3(BJ)": -0.52, "spread": "0.20 eV (41%)"}, "vibrations": "estimated", "desorption": {"log10_prefactor_per_second_at_250_C": 15.4, "log10_rate_constant_per_second": {"r²SCAN+rVV10": [10.9, 11.8, 12.3], "rev-vdW-DF2": [12.3, 12.9, "at once"], "optB88-vdW": [10.0, 11.0, 11.7], "HSE06-D3(BJ)": [10.5, 11.5, 12.1], "spread": [2.3, 1.9, null]}}}, "fastest_reaction_by_r²SCAN+rVV10_at_250_C": {"equation": "[C₃H₈Si]H* + RuO₄ → [C₃H₈Si]ORuO₂(OH)*, where the inhibitor's group is in square brackets", "sort": "an attack at a C–H bond of the inhibitor's, whose carbon is bonded to Si", "lengths_at_its_top_Å": {"C–H, parting": 1.39, "H–O, forming": 1.18, "C–O, forming": 2.26}, "barrier_eV": {"r²SCAN+rVV10": 1.35, "rev-vdW-DF2": 1.32, "optB88-vdW": 1.41, "HSE06-D3(BJ)": 1.35, "spread": "0.09 eV (7%)"}, "top_eV": {"r²SCAN+rVV10": 0.86, "rev-vdW-DF2": 0.95, "optB88-vdW": 0.84, "HSE06-D3(BJ)": 0.83, "spread": "0.12 eV (14%)"}, "reaction_energy_eV": {"r²SCAN+rVV10": -0.77, "rev-vdW-DF2": -0.44, "optB88-vdW": -0.56, "HSE06-D3(BJ)": -1.46, "spread": "1.02 eV (132%)"}, "vibrations": "calculated and estimated", "log10_prefactor_per_second_at_250_C": 11.6}, "log10_rate_of_the_fastest_reaction_per_site_per_second": {"r²SCAN+rVV10": [-9.5, -7.7, -6.7], "rev-vdW-DF2": [-10.6, -8.9, -9.2], "optB88-vdW": [-9.3, -7.8, -8.2], "HSE06-D3(BJ)": [-9.1, -7.3, -6.1], "spread": [1.5, 1.6, 3.1]}, "other_reactions": [{"equation": "O–H* + RuO₄ → O–RuO₃(OH)*", "r²SCAN+rVV10": {"top_eV": 0.98, "reaction_energy_eV": 0.64}, "notes_on_the_results": {"doubts": ["At 250 °C its product mostly falls back."]}}]}}, "comparison": {"about": "These are calculated steps on ideal slabs, and no forecast of whether or where a film grows, even where the methods agree. A rule that we built on such steps called 22 of 50 published cases of selective deposition rightly (44%), where always saying “no selectivity” gets 25. What follows comes from the same states as the rates above. The precursor's uptake is how often an empty site gains it for at least a second. Where the bound molecule stays that long, every collision is assumed to count, less any that a calculated saddle before that state turns back. Otherwise it's the collisions times the chance of its likeliest reaction that leaves its central atom there. It has a range where a product can fall back or carry that atom off, or where the whole molecule, if it ignored its neighbours, would fill most sites but leaves within a second, as the further step that uses that state up takes a second or no time. Where r²SCAN+rVV10 has a by-product leave within that second, its calculated exit is the further step, and gives no range. By our own criterion the inhibitor stays where a lone molecule takes the layer's form within 100 s at 100 Pa, and then can't return to the gas within a second. A form that loses an H to a metal, or an acidic one to a bare metallic nitride's N or a metal's adsorbed O (whose hop to the metal is assumed), stays instead unless it's over 0.2 eV uphill in free energy, with that H adsorbed or gone as H₂ at 0.1 Pa, and always where we lack the H's energy. The layer is then taken to be complete, unless heat removes one of its molecules, or takes one over the top of a scission on a metal (other than a β hydrogen's), within a second, which may only thin it, and the precursor then has no rate. Nor has it where a form that wouldn't last crosses such a top, or loses one of two fragments other than H, sooner than it returns to the gas. Otherwise, where no form stays the surface is taken to be clean, though a few molecules may still break there, and where only another form does, whose layer wasn't calculated, the precursor has no rate. A layer is full by our own cut-off on what a further molecule gains, and a missing molecule's site is as it was before the inhibitor came. Further bonds, cross-links and reactions of a molecule's leftover ligands are left out, and only a few sorts of loss were searched. A form that has given off a by-product is assumed not to return, though on a hydroxylated oxide it might, by taking a neighbouring OH's proton.", "the_inhibitor's_fate": {"TiN(100)": {"r²SCAN+rVV10": ["reacts too slowly to stay", "reacts too slowly to stay", "reacts too slowly to stay"], "rev-vdW-DF2": ["reacts too slowly to stay", "reacts too slowly to stay", "reacts too slowly to stay"], "optB88-vdW": ["reacts too slowly to stay", "reacts too slowly to stay", "reacts too slowly to stay"]}, "SiO₂": {"r²SCAN+rVV10": ["stays", "stays", "is thinned by heat"], "rev-vdW-DF2": ["stays", "stays", "is thinned by heat"], "optB88-vdW": ["stays", "stays", "is thinned by heat"], "HSE06-D3(BJ)": ["stays", "stays", "is thinned by heat"], "ωB97M-V": ["stays", "stays", "is thinned by heat"]}}, "log10_of_the_precursor's_uptake_on_TiN(100)_over_that_on_SiO₂": {"without the inhibitor": {"r²SCAN+rVV10": ["11.3 to 23.4", "10.0 to 22.0", "9.1 to 21.1"], "rev-vdW-DF2": ["12.2 to 24.7", "10.7 to 23.1", "9.6 to 21.9"], "optB88-vdW": ["10.1 to 22.2", "9.0 to 21.1", "8.2 to 20.3"], "spread": [2.5, 2.0, 1.6]}}, "at_250_C": {"the inhibitor": "By r²SCAN+rVV10, on TiN(100) the inhibitor reacts too slowly to stay, and on SiO₂ it stays. On TiN(100) the inhibitor would react in about 10^4.5 s, so a longer dose or a slightly lower barrier would leave some of it. On SiO₂ the inhibitor's own barrier is rough, as its top is no saddle. On SiO₂ heat removes a better-held molecule of the layer in very roughly 10^1 s (C₃H₉OSi* + H* → C₃H₁₀OSi, +2.2 eV), but that uses up the acidic H, and so only thins it. What that leaves can differ from the calculated gap. On SiO₂ one more molecule would still lower the free energy, by about 0.5 eV. On SiO₂ our full layer is denser than most measured trimethylsilyl layers on silica, so a real one may block far less.", "without the inhibitor": "By r²SCAN+rVV10, on TiN(100) the precursor binds by 8.8 eV and stays, and is assumed to be taken up at every collision, which is an upper limit, as any barrier on its way in is left out. On TiN(100) its bound state already has a bond far longer than in the gas, and so is partly reacted. On SiO₂ the precursor is taken up by reacting (O–H* + RuO₄ → O–RuO₃(OH)*), at under 10^-10 s⁻¹, or at about 10^-6 s⁻¹ if that product, which can fall back, is used up at once. Its calculated uptake is at least tenfold faster on TiN(100) by all 3 methods."}}}